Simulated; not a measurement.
{"formula": "Hf3Zr7Ga3Sb3", "space_group": "P-62m", "property": "electric field gradients and quadrupole couplings", "method": {"name": "r²SCAN", "program": "dft", "known_error": "In our tests on 74 crystals, 83 quadrupole couplings of various elements lay typically 10% from the measured ones, and within 25% four times in five, though small ones can be far off."}, "notes": ["The gradients are for atoms at rest. Vzz is the tensor's principal value of largest size. A coupling is the size of eQVzz/h, for the isotope's tabulated quadrupole moment Q (Stone, IAEA, INDC(NDS)-0833, 2021). A site's number counts its element's sites in the structure's order.", "Spin–orbit coupling is left out, which can move the gradients at and beside Hf and Sb. In our tests it moved some heavy elements' by next to nothing, and Bi's in Bi₂Se₃ by over half."], "caution": "Some of these results are doubtful; see the notes after them.", "values": {"sites": {"Hf": {"Vzz_1e21_V_per_m2": 9.05, "asymmetry": 0.48, "isotope": "177Hf", "quadrupole_coupling_size_MHz": 737, "highest_NQR_line_MHz": 154}, "Zr1": {"Vzz_1e21_V_per_m2": -8.76, "asymmetry": 0.12, "isotope": "91Zr", "quadrupole_coupling_size_MHz": 37.3, "highest_NQR_line_MHz": 11.2}, "Zr2": {"Vzz_1e21_V_per_m2": 2.1, "asymmetry": 0.0, "isotope": "91Zr", "quadrupole_coupling_size_MHz": 8.96, "highest_NQR_line_MHz": 2.69}, "Ga": {"Vzz_1e21_V_per_m2": 6.33, "asymmetry": 0.85, "isotope": "69Ga", "quadrupole_coupling_size_MHz": 26.2, "highest_NQR_line_MHz": 14.6}, "Sb": {"Vzz_1e21_V_per_m2": -10.2, "asymmetry": 0.73, "Vzz_axis": "at right angles to c", "isotope": "121Sb", "quadrupole_coupling_size_MHz": 134, "highest_NQR_line_MHz": 37.0}}}, "structure": {"cell": {"a": 8.285, "c": 5.676}, "sites": [["Hf", "3f", 0.2444, 0, 0], ["Zr", "3g", 0.7488, 0, 0.5], ["Zr", "4h", "1/3", "2/3", 0.2572], ["Ga", "3g", 0.3868, 0, 0.5], ["Sb", "3f", 0.6053, 0, 0]], "relaxed_in": "r²SCAN", "starting_structure": "a calculated one, made by putting other elements into a structure from the Materials Project or the Crystallography Open Database and relaxing it with the learned potential PET-OMat"}, "ground_state": {"method": "r²SCAN", "program": "dft", "energy_above_hull_meV_per_atom": 64, "magnetic_order": "none"}, "notes_on_the_results": {"notes": ["By Löwdin's projections, Sb's p orbital along the axis of Vzz holds 1.25 electrons, and the two across it 1.19 each on average. These counts move charge from anions to cations, so they compare only between sites with like neighbours, and to about 0.03 electron. In our tests an imbalance of under 0.2 electron followed the gradient poorly.", "At Hf, Zr1, Zr2 and Ga, a coarser mesh of k-points may change the gradient by up to a quarter, or by 0.04 × 10²¹ V/m² where it is small.", "Where the asymmetry is near 1, Vzz's sign and axis say little."]}, "run_times": {"this_property": ["r²SCAN single point with electric field gradients (16 atoms, 704 k-points): 53 s on 16 vCPUs (Intel Xeon).", "r²SCAN single point with electric field gradients (16 atoms, 324 k-points): 1.7 min on 4 vCPUs (Intel Xeon).", "r²SCAN single point (16 atoms, 324 k-points): 2.5 min on 4 vCPUs (Intel Xeon).", "Together these used 31 vCPU-minutes."]}}